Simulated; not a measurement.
{"formula": "Na3AlH6", "space_group": "Fm-3m", "property": "surface energy and band edges", "of": {"face": "(1 0 0)", "termination": "half a plane of Na, with H at 0.19 Å beneath it as cut"}, "method": {"name": "r²SCAN on a slab", "program": "dft"}, "notes": ["The cut leaves half of one plane on each side, and a face that ends in a whole plane can have very different values.", "The cut breaks 47.4 Na–H (2.11 to 2.72 Å) bonds per nm², for the two new faces together.", "The slab is bare and stoichiometric. A learned potential (PET-OMat) chose its cut and starting positions, from which r²SCAN relaxed it, with its middle held.", "The remaining notes are on the crystal's structure and ground state.", "The gap in r²SCAN is typically 20 to 30% too narrow, by our tests."], "caution": "Some of these results are doubtful; see the notes after them.", "values": {"surface_energy_J_per_m2": null, "ionisation_energy_eV": null, "electron_affinity_eV": null}, "structure": {"cell": {"a": 7.686}, "sites": [["Na", "4a", 0, 0, 0], ["Na", "8c", 0.25, 0.25, 0.25], ["Al", "4b", 0.5, 0.5, 0.5], ["H", "24e", 0.2742, 0, 0]], "relaxed_in": "r²SCAN", "starting_structure": "a calculated one from the Materials Cloud three-dimensional crystals database, as copied in the data set Massive Atomic Diversity", "slab": {"atoms": 100, "thickness_A": 19.2, "surface_cell": {"a": 7.69, "b": 7.69, "gamma": 90.0}}}, "ground_state": {"method": "r²SCAN", "program": "dft", "energy_above_hull_meV_per_atom": 34, "magnetic_order": "none"}, "notes_on_the_results": {"notes": ["More than 3.5 Å below the face, neighbouring atoms move 1.3 Å against each other as the slab relaxes, so it may no longer be a piece of this crystal. So its figures are unreliable, and none is given as a value.", "The remaining notes are on the crystal's structure and ground state.", "The crystal lies 34 meV per atom above another structure of this formula, a measured one (COD 1521855) in space group P2_1/c."], "on_the_method": {"known_error": "None applies, since it gives no value."}}, "run_times": {"this_property": ["The learned potential PET-OMat, first guess at the structure, which DFT may not use (10 atoms): 9 s on 4 vCPUs (AMD EPYC).", "The learned potential PET-OMat, screening and relaxations of candidate slabs, 3 runs (at most 128 atoms): from 2.9 min (1 face) to 10 min (7 faces) on 16 vCPUs (AMD EPYC), summing to 18 min.", "r²SCAN single point, 8 runs: from 8 s (20 atoms, 63 k-points) to 62 s (50 atoms, 16 k-points, cell with vacuum) on 4 vCPUs (Intel Xeon), summing to 2.7 min.", "r²SCAN single point, 9 runs (cell with vacuum): from 6 s (60 atoms, 9 k-points) to 42 s (160 atoms, 6 k-points) on 16 vCPUs, summing to 3.2 min.", "r²SCAN relaxation in a fixed cell (30 atoms, 9 k-points, cell with vacuum, 4 steps): 17 s on 4 vCPUs (Intel Xeon).", "r²SCAN relaxation in a fixed cell, 9 runs (cell with vacuum): from 8 s (50 atoms, 9 k-points, 5 steps) to 7.7 min (160 atoms, 4 k-points, 23 steps) on 16 vCPUs, summing to 11 min.", "r²SCAN single point with band energies, 5 runs (cell with vacuum): from 9 s (50 atoms, 16 k-points, bands at 17 k-points) to 1.8 min (160 atoms, 6 k-points, bands at 14 k-points) on 16 vCPUs, summing to 4.0 min.", "r²SCAN single point with band energies (10 atoms, 4×4×4 k-mesh, bands at 1 k-point): 4 s on 4 vCPUs (Intel Xeon).", "HSE06 single point, 2 runs: 5 s (10 atoms, 4×4×4 k-mesh) and 14 s (30 atoms, 9 k-points, cell with vacuum) on 16 vCPUs.", "Together these used 10 vCPU-hours.", "These runs were for 5 cuts of its faces together."]}}